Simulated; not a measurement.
{"material": "amorphous Al₂Hf₂O₇ on Si", "family": "amorphous insulators on silicon, germanium and other cubic channels", "design": {"channel": "Si", "host": "Al", "guest": "Hf", "share": 0.5, "nitrogen": 0}, "what": "one periodic stack of amorphous Al₂Hf₂O₇ and Si(001), with two interfaces", "formula": "Al22Hf22O93Si88", "method": "A stack is periodic, with two abrupt interfaces on Si(001), and has no native oxide, interlayer, hydrogen or fixed charge. The insulator has just enough extra anions to take the electrons of the faces' cut bonds. The insulator was melted and quenched between the faces by the learned potential PET-MAD, with every mass set to 25 u, under restraints that keep the channel whole, its back bonds free of anions, the anions apart and the film unpolarised. Then r²SCAN relaxed it for up to about eight steps at one k-point, with the channel's inner planes held, and lined up the two sides by the potentials at their atoms. The insulator's edges are medians over 6 cells of the glass alone, which PET-MAD quenched and r²SCAN relaxed. They are from PBE0 with 1/ε∞ of exact exchange, in one snapshot of PET-MAD's zero-point and 300 K vibrations. The channel's edges are HSE06's at r²SCAN's lattice, with the valence edge raised as spin–orbit coupling raises r²SCAN's. The code is our DFT code, but for the channel's lattice and spin–orbit shift and the glass's ε∞, which are VASP's.", "check_against_measurements": {"summary": "This method failed its check, against internal photoemission from one group on 12 channels and photoemission from seven groups on silicon. Between channels, a change in the insulator's conduction edge over the channel's valence edge was 0.68 eV off (root mean square), where 0.5 was allowed and predicting no change gives 0.70. A change of insulator was 0.69 eV off for electrons, against 0.64, and 0.87 for holes, against 0.92. Without silica, both were about twice as far off as predicting no change. Against internal photoemission, the conduction edges of insulators other than silica lay 0.5 eV too low on silicon, on average, and 0.5 eV too high on germanium. Barriers for holes were 0.7 eV too high on average, and Al₂O₃'s and HfO₂'s on silicon 0.9 to 2.3 eV too high. Nine of the alloy channels weren't compared, SiGe among them. The channel's gap, which the barrier for electrons subtracts, is unchecked, as are the density, the permittivity and the bonds.", "properties": {}}, "caveats": ["The potential feels no long-range field, and it sets where the ions near the interface end up, and so the interface's dipole. Melting eight pairs again in r²SCAN moved their mean barriers by up to 0.7 eV, and the standard errors leave that out.", "A stack has a gap if r²SCAN gives it over 0.3 eV at its one k-point. The others are averaged in, and the mean is unsound if they are the majority.", "By our own rule, a cell is partly crystallised if its cations' strongest Bragg peak is over half a perfect crystal's. Glassy ones have 0.15 to 0.4 of it, and some lie between.", "The hybrid's gaps of these glasses can miss those of real films by about 2 eV either way. Silica's is 9.9 eV against a measured 8.9 (Afanas'ev and Stesmans, 2000)."], "against_photoemission": "In this design's mean, the insulator's conduction edge over the channel's valence edge is 0.53 eV below one group's measured value, and the barrier for holes is 1.50 eV above one group's measured value.", "this_stack": {"electron_barrier_ev": 1.12, "hole_barrier_ev": null, "r2scan_gap_at_one_k_point_ev": 1.24}, "mean_of_all_stacks": {"electron_barrier_ev": 1.531, "hole_barrier_ev": null, "percent_with_a_gap": 100.0}, "partly_crystallised": false, "strongest_bragg_peak_of_the_cations": 0.23, "mean_atom_of_the_channel_faces": {"bonds_to_insulator_anions": 2.0, "bonds_to_insulator_cations": 0.062, "bonds_along_the_face": 0.0, "share_with_under_four_bonds": 0.0}, "largest_force_left_ev_angstrom": 0.095, "quench_ps": 13.8, "structure_from_learned_potential": {"lattice_angstrom": [[10.88, 0.0, 0.0], [0.0, 10.88, 0.0], [0.0, 0.0, 31.492]], "sites_fractional": [["Si", 0.0214, 0.02, 0.4315], ["Si", 0.2341, 0.2336, 0.4367], ["Si", 0.0035, 0.5034, 0.4174], ["Si", 0.2054, 0.704, 0.4312], ["Si", 0.5134, 0.0012, 0.4315], ["Si", 0.8021, 0.3051, 0.4347], ["Si", 0.5257, 0.521, 0.4366], ["Si", 0.7305, 0.7305, 0.4312], ["Si", 0.1341, 0.3648, 0.386], ["Si", 0.3753, 0.1236, 0.392], ["Si", 0.1234, 0.87, 0.3899], ["Si", 0.374, 0.6193, 0.3923], ["Si", 0.6334, 0.3803, 0.3923], ["Si", 0.8772, 0.1347, 0.3923], ["Si", 0.626, 0.8722, 0.3873], ["Si", 0.8673, 0.6309, 0.3837], ["Si", 0.001, 0.247, 0.3447], ["Si", 0.2508, 0.9996, 0.347], ["Si", 0.9981, 0.7546, 0.3441], ["Si", 0.2559, 0.498, 0.3455], ["Si", 0.502, 0.252, 0.3487], ["Si", 0.7534, 0.0026, 0.3473], ["Si", 0.4954, 0.7479, 0.3464], ["Si", 0.7467, 0.4987, 0.3439], ["Si", 0.125, 0.125, 0.3023], ["Si", 0.375, 0.375, 0.3023], ["Si", 0.125, 0.625, 0.3023], ["Si", 0.375, 0.875, 0.3023], ["Si", 0.625, 0.125, 0.3023], ["Si", 0.875, 0.375, 0.3023], ["Si", 0.625, 0.625, 0.3023], ["Si", 0.875, 0.875, 0.3023], ["Si", 0.0, 0.0, 0.2591], ["Si", 0.25, 0.25, 0.2591], ["Si", 0.0, 0.5, 0.2591], ["Si", 0.25, 0.75, 0.2591], ["Si", 0.5, 0.0, 0.2591], ["Si", 0.75, 0.25, 0.2591], ["Si", 0.5, 0.5, 0.2591], ["Si", 0.75, 0.75, 0.2591], ["Si", 0.125, 0.375, 0.2159], ["Si", 0.375, 0.125, 0.2159], ["Si", 0.125, 0.875, 0.2159], ["Si", 0.375, 0.625, 0.2159], ["Si", 0.625, 0.375, 0.2159], ["Si", 0.875, 0.125, 0.2159], ["Si", 0.625, 0.875, 0.2159], ["Si", 0.875, 0.625, 0.2159], ["Si", 0.0, 0.25, 0.1727], ["Si", 0.25, 0.0, 0.1727], ["Si", 0.0, 0.75, 0.1727], ["Si", 0.25, 0.5, 0.1727], ["Si", 0.5, 0.25, 0.1727], ["Si", 0.75, 0.0, 0.1727], ["Si", 0.5, 0.75, 0.1727], ["Si", 0.75, 0.5, 0.1727], ["Si", 0.125, 0.125, 0.1295], ["Si", 0.375, 0.375, 0.1295], ["Si", 0.125, 0.625, 0.1295], ["Si", 0.375, 0.875, 0.1295], ["Si", 0.625, 0.125, 0.1295], ["Si", 0.875, 0.375, 0.1295], ["Si", 0.625, 0.625, 0.1295], ["Si", 0.875, 0.875, 0.1295], ["Si", 0.0032, 0.9986, 0.0881], ["Si", 0.2536, 0.2522, 0.0835], ["Si", 0.9954, 0.5046, 0.0834], ["Si", 0.2471, 0.7517, 0.0846], ["Si", 0.496, 0.0008, 0.0857], ["Si", 0.7515, 0.253, 0.087], ["Si", 0.5003, 0.4954, 0.085], ["Si", 0.7492, 0.7483, 0.0858], ["Si", 0.1207, 0.3774, 0.0411], ["Si", 0.385, 0.1269, 0.038], ["Si", 0.1224, 0.8826, 0.0408], ["Si", 0.372, 0.6219, 0.0431], ["Si", 0.6298, 0.3693, 0.0405], ["Si", 0.8809, 0.1267, 0.0474], ["Si", 0.6165, 0.8688, 0.0443], ["Si", 0.8705, 0.6331, 0.037], ["Si", 0.0178, 0.225, 0.9998], ["Si", 0.2328, 0.0248, 0.9972], ["Si", 0.9588, 0.8046, 0.9977], ["Si", 0.2416, 0.5072, 0.9982], ["Si", 0.5558, 0.207, 0.9945], ["Si", 0.7501, 1.0, 0.0094], ["Si", 0.5097, 0.7283, 0.9983], ["Si", 0.7196, 0.5216, 0.9959], ["Hf", 0.5427, 0.2536, 0.6955], ["Hf", 0.071, 0.3463, 0.7749], ["Al", 0.9692, 0.839, 0.7815], ["O", 0.0827, 0.1921, 0.8074], ["Hf", 0.1203, 0.2232, 0.6033], ["O", 0.0044, 0.6779, 0.7491], ["O", 0.7737, 0.5089, 0.7491], ["O", 0.728, 0.3173, 0.6814], ["O", 0.8945, 0.2818, 0.7629], ["O", 0.6588, 0.0976, 0.9834], ["O", 0.9482, 0.2625, 0.9569], ["O", 0.0531, 0.1024, 0.5572], ["Hf", 0.3657, 0.5038, 0.7548], ["Al", 0.0541, 0.1385, 0.7003], ["Al", 0.5217, 0.9922, 0.6655], ["Al", 0.8025, 0.0111, 0.8528], ["Hf", 0.6705, 0.4641, 0.8919], ["O", 0.9421, 0.8327, 0.6487], ["O", 0.2038, 0.3835, 0.6244], ["O", 0.1709, 0.5035, 0.7443], ["Hf", 0.3637, 0.6946, 0.6729], ["O", 0.4815, 0.4877, 0.8993], ["Hf", 0.5762, 0.7984, 0.7461], ["O", 0.7128, 0.6121, 0.8633], ["Hf", 0.5011, 0.9774, 0.8252], ["O", 0.335, 0.5022, 0.6873], ["O", 0.5959, 0.1363, 0.6456], ["O", 0.0785, 0.098, 0.6456], ["Al", 0.3653, 0.4385, 0.6188], ["O", 0.7895, 0.8617, 0.8757], ["O", 0.1067, 0.786, 0.8084], ["O", 0.6787, 0.0616, 0.8215], ["O", 0.0092, 0.7793, 0.9486], ["O", 0.7718, 0.2694, 0.4834], ["Al", 0.1282, 0.6653, 0.9207], ["Hf", 0.814, 0.9232, 0.6875], ["O", 0.6087, 0.0987, 0.4525], ["O", 0.1288, 0.1213, 0.4554], ["O", 0.0994, 0.5987, 0.4413], ["O", 0.4657, 0.6496, 0.7343], ["O", 0.2533, 0.9797, 0.5228], ["O", 0.9864, 0.9744, 0.4825], ["O", 0.1666, 0.6059, 0.9697], ["Hf", 0.478, 0.2029, 0.5902], ["O", 0.0312, 0.5048, 0.8101], ["O", 0.5203, 0.0126, 0.5791], ["O", 0.1703, 0.0674, 0.7286], ["O", 0.6782, 0.23, 0.5749], ["O", 0.4104, 0.8075, 0.6247], ["Hf", 0.6838, 0.9165, 0.5853], ["O", 0.6571, 0.3282, 0.8504], ["O", 0.9127, 0.994, 0.8062], ["O", 0.4778, 0.0937, 0.7138], ["O", 0.2406, 0.757, 0.4764], ["Al", 0.8534, 0.8978, 0.5067], ["Hf", 0.8006, 0.1066, 0.7657], ["O", 0.4315, 0.1571, 0.8206], ["O", 0.234, 0.8064, 0.7078], ["O", 0.8882, 0.8659, 0.56], ["O", 0.1903, 0.6481, 0.6532], ["O", 0.9161, 0.3967, 0.8813], ["O", 0.1257, 0.1262, 0.9868], ["O", 0.9454, 0.2854, 0.6118], ["O", 0.8478, 0.9061, 0.9828], ["O", 0.4717, 0.4655, 0.8108], ["Hf", 0.7829, 0.2182, 0.6266], ["O", 0.3868, 0.7965, 0.5476], ["O", 0.6578, 0.9045, 0.6497], ["O", 0.9104, 0.4087, 0.443], ["O", 0.2326, 0.7775, 0.8958], ["O", 0.6044, 0.8152, 0.8111], ["Hf", 0.0582, 0.7399, 0.6877], ["Hf", 0.6576, 0.1574, 0.51], ["O", 0.436, 0.9231, 0.878], ["O", 0.3575, 0.0122, 0.6538], ["O", 0.4517, 0.7773, 0.9546], ["Al", 0.1656, 0.8645, 0.8536], ["O", 0.4565, 0.3212, 0.643], ["Hf", 0.9965, 0.9512, 0.6016], ["O", 0.4549, 0.3439, 0.743], ["O", 0.9859, 0.6668, 0.8838], ["O", 0.1592, 0.8819, 0.601], ["O", 0.475, 0.4575, 0.4795], ["Al", 0.0098, 0.5143, 0.8657], ["O", 0.2053, 0.0146, 0.8385], ["O", 0.6674, 0.249, 0.756], ["O", 0.8394, 0.7442, 0.7973], ["O", 0.9895, 0.5681, 0.6794], ["O", 0.3213, 0.4146, 0.9693], ["O", 0.2752, 0.2939, 0.4812], ["O", 0.2492, 0.36, 0.8086], ["Al", 0.3388, 0.858, 0.5], ["O", 0.6264, 0.7544, 0.5745], ["O", 0.7457, 0.4637, 0.9494], ["Al", 0.0364, 0.0754, 0.8494], ["Hf", 0.3282, 0.4884, 0.8544], ["O", 0.2968, 0.1465, 0.588], ["Al", 0.9322, 0.8127, 0.9002], ["O", 0.6153, 0.627, 0.9855], ["Al", 0.4151, 0.3637, 0.9304], ["O", 0.0847, 0.3013, 0.709], ["O", 0.9621, 0.8842, 0.7273], ["Al", 0.4014, 0.3487, 0.5111], ["O", 0.2832, 0.9731, 0.9527], ["Al", 0.7804, 0.3616, 0.7336], ["Al", 0.8384, 0.6499, 0.7491], ["O", 0.4763, 0.8558, 0.6977], ["Hf", 0.1411, 0.4717, 0.6786], ["O", 0.8899, 0.101, 0.7067], ["Al", 0.1186, 0.0511, 0.5096], ["O", 0.4466, 0.9156, 0.4657], ["O", 0.1062, 0.1928, 0.8857], ["O", 0.3927, 0.3764, 0.5665], ["O", 0.7415, 0.7507, 0.7179], ["O", 0.8043, 0.7944, 0.4696], ["Hf", 0.3189, 0.9744, 0.7189], ["O", 0.4306, 0.5855, 0.6158], ["O", 0.2799, 0.6061, 0.8053], ["Hf", 0.5441, 0.2968, 0.8042], ["O", 0.6285, 0.6286, 0.4477], ["O", 0.4181, 0.9171, 0.7734], ["O", 0.8301, 0.0377, 0.6233], ["Hf", 0.3245, 0.9464, 0.5908], ["Al", 0.7292, 0.7486, 0.8383], ["Al", 0.3585, 0.8642, 0.9225], ["O", 0.8881, 0.129, 0.8741], ["O", 0.4885, 0.2139, 0.5228], ["O", 0.3348, 0.3157, 0.8842], ["Al", 0.4741, 0.7136, 0.5844], ["O", 0.6992, 0.9779, 0.7371], ["O", 0.525, 0.2635, 0.9479], ["O", 0.0256, 0.9232, 0.876], ["Hf", 0.2498, 0.1991, 0.844], ["Al", 0.9606, 0.2558, 0.9028], ["O", 0.7323, 0.9956, 0.5247], ["O", 0.1676, 0.5303, 0.8855], ["Al", 0.1236, 0.626, 0.7862]]}, "structure_after_r2scan": {"lattice_angstrom": [[10.88, 0.0, 0.0], [0.0, 10.88, 0.0], [0.0, 0.0, 31.492]], "sites_fractional": [["Si", 0.0209, 0.0193, 0.4313], ["Si", 0.2335, 0.2338, 0.4363], ["Si", 0.0036, 0.5032, 0.4184], ["Si", 0.2043, 0.7034, 0.4321], ["Si", 0.5102, 0.9998, 0.4313], ["Si", 0.8036, 0.3061, 0.4345], ["Si", 0.5261, 0.5217, 0.4365], ["Si", 0.7299, 0.7298, 0.432], ["Si", 0.1331, 0.3654, 0.3863], ["Si", 0.3746, 0.1238, 0.3921], ["Si", 0.1228, 0.868, 0.3903], ["Si", 0.373, 0.6194, 0.393], ["Si", 0.6343, 0.3812, 0.3928], ["Si", 0.8769, 0.1353, 0.3926], ["Si", 0.6254, 0.8712, 0.3882], ["Si", 0.8673, 0.6306, 0.3848], ["Si", 0.0015, 0.2469, 0.3446], ["Si", 0.2498, 0.9994, 0.347], ["Si", 0.9969, 0.7535, 0.3442], ["Si", 0.256, 0.4981, 0.3456], ["Si", 0.5026, 0.2524, 0.3486], ["Si", 0.7524, 0.0016, 0.3473], ["Si", 0.4951, 0.7472, 0.3466], ["Si", 0.7473, 0.4993, 0.344], ["Si", 0.125, 0.125, 0.3023], ["Si", 0.375, 0.375, 0.3023], ["Si", 0.125, 0.625, 0.3023], ["Si", 0.375, 0.875, 0.3023], ["Si", 0.625, 0.125, 0.3023], ["Si", 0.875, 0.375, 0.3023], ["Si", 0.625, 0.625, 0.3023], ["Si", 0.875, 0.875, 0.3023], ["Si", 0.0, 0.0, 0.2591], ["Si", 0.25, 0.25, 0.2591], ["Si", 0.0, 0.5, 0.2591], ["Si", 0.25, 0.75, 0.2591], ["Si", 0.5, 0.0, 0.2591], ["Si", 0.75, 0.25, 0.2591], ["Si", 0.5, 0.5, 0.2591], ["Si", 0.75, 0.75, 0.2591], ["Si", 0.125, 0.375, 0.2159], ["Si", 0.375, 0.125, 0.2159], ["Si", 0.125, 0.875, 0.2159], ["Si", 0.375, 0.625, 0.2159], ["Si", 0.625, 0.375, 0.2159], ["Si", 0.875, 0.125, 0.2159], ["Si", 0.625, 0.875, 0.2159], ["Si", 0.875, 0.625, 0.2159], ["Si", 0.0, 0.25, 0.1727], ["Si", 0.25, 0.0, 0.1727], ["Si", 0.0, 0.75, 0.1727], ["Si", 0.25, 0.5, 0.1727], ["Si", 0.5, 0.25, 0.1727], ["Si", 0.75, 0.0, 0.1727], ["Si", 0.5, 0.75, 0.1727], ["Si", 0.75, 0.5, 0.1727], ["Si", 0.125, 0.125, 0.1295], ["Si", 0.375, 0.375, 0.1295], ["Si", 0.125, 0.625, 0.1295], ["Si", 0.375, 0.875, 0.1295], ["Si", 0.625, 0.125, 0.1295], ["Si", 0.875, 0.375, 0.1295], ["Si", 0.625, 0.625, 0.1295], ["Si", 0.875, 0.875, 0.1295], ["Si", 0.0033, 0.9987, 0.0884], ["Si", 0.2535, 0.252, 0.0838], ["Si", 0.9961, 0.5041, 0.0838], ["Si", 0.2467, 0.7517, 0.0852], ["Si", 0.4958, 0.0008, 0.0862], ["Si", 0.7514, 0.253, 0.0874], ["Si", 0.5, 0.4954, 0.0855], ["Si", 0.7492, 0.7477, 0.0861], ["Si", 0.1208, 0.3768, 0.0412], ["Si", 0.384, 0.1264, 0.0385], ["Si", 0.1226, 0.8819, 0.0412], ["Si", 0.3713, 0.6226, 0.044], ["Si", 0.6288, 0.369, 0.0411], ["Si", 0.8807, 0.1269, 0.048], ["Si", 0.6156, 0.8682, 0.0453], ["Si", 0.8706, 0.6318, 0.0373], ["Si", 0.017, 0.2247, 0.0009], ["Si", 0.2311, 0.0251, 0.9981], ["Si", 0.958, 0.804, 0.9994], ["Si", 0.2439, 0.5066, 0.9994], ["Si", 0.5548, 0.2061, 0.996], ["Si", 0.75, 0.9989, 0.0113], ["Si", 0.5089, 0.7287, 0.0001], ["Si", 0.7179, 0.5218, 0.9975], ["Hf", 0.5433, 0.2582, 0.6953], ["Hf", 0.0703, 0.3484, 0.7758], ["Al", 0.9695, 0.8408, 0.7827], ["O", 0.0804, 0.1935, 0.8081], ["Hf", 0.1205, 0.2271, 0.6027], ["O", 0.0057, 0.6808, 0.7505], ["O", 0.7715, 0.5126, 0.7497], ["O", 0.7286, 0.3205, 0.6818], ["O", 0.8933, 0.2876, 0.7645], ["O", 0.6582, 0.0966, 0.9854], ["O", 0.9468, 0.2642, 0.958], ["O", 0.0532, 0.1048, 0.5576], ["Hf", 0.3659, 0.5066, 0.7559], ["Al", 0.0564, 0.1426, 0.7008], ["Al", 0.5231, 0.9956, 0.6652], ["Al", 0.8026, 0.011, 0.854], ["Hf", 0.6782, 0.4605, 0.892], ["O", 0.9437, 0.8392, 0.6501], ["O", 0.2044, 0.3866, 0.6254], ["O", 0.1711, 0.5069, 0.7457], ["Hf", 0.3641, 0.6971, 0.6738], ["O", 0.4866, 0.4844, 0.899], ["Hf", 0.5764, 0.8019, 0.7469], ["O", 0.713, 0.6104, 0.8634], ["Hf", 0.5009, 0.9775, 0.8266], ["O", 0.3352, 0.5053, 0.6889], ["O", 0.5964, 0.1401, 0.646], ["O", 0.0796, 0.1055, 0.6461], ["Al", 0.3643, 0.4395, 0.6178], ["O", 0.7889, 0.8615, 0.8768], ["O", 0.1056, 0.7873, 0.8103], ["O", 0.6781, 0.0604, 0.8229], ["O", 0.0082, 0.7775, 0.9501], ["O", 0.7716, 0.2687, 0.4834], ["Al", 0.1265, 0.6648, 0.9224], ["Hf", 0.8159, 0.9286, 0.6886], ["O", 0.6068, 0.0969, 0.4526], ["O", 0.1298, 0.1195, 0.4553], ["O", 0.0986, 0.598, 0.4431], ["O", 0.4672, 0.6528, 0.7358], ["O", 0.2498, 0.9787, 0.5244], ["O", 0.9854, 0.9758, 0.4833], ["O", 0.1672, 0.6042, 0.9707], ["Hf", 0.479, 0.2058, 0.5896], ["O", 0.0292, 0.5057, 0.8114], ["O", 0.5198, 0.0134, 0.5814], ["O", 0.1739, 0.0723, 0.7288], ["O", 0.6778, 0.2318, 0.5749], ["O", 0.4101, 0.8094, 0.6257], ["Hf", 0.6836, 0.9178, 0.5854], ["O", 0.6558, 0.3256, 0.8498], ["O", 0.913, 0.9956, 0.8075], ["O", 0.4804, 0.0977, 0.714], ["O", 0.2404, 0.7552, 0.4777], ["Al", 0.8525, 0.8991, 0.5072], ["Hf", 0.8012, 0.1104, 0.7673], ["O", 0.4306, 0.1571, 0.8219], ["O", 0.2368, 0.8104, 0.7084], ["O", 0.8872, 0.8696, 0.5611], ["O", 0.1908, 0.6507, 0.6547], ["O", 0.9075, 0.3998, 0.8826], ["O", 0.1251, 0.1273, 0.9872], ["O", 0.9462, 0.2897, 0.6121], ["O", 0.8476, 0.9055, 0.9842], ["O", 0.4691, 0.4644, 0.8115], ["Hf", 0.7826, 0.2242, 0.626], ["O", 0.3842, 0.7996, 0.5489], ["O", 0.6606, 0.9095, 0.6504], ["O", 0.9106, 0.41, 0.4447], ["O", 0.231, 0.7777, 0.8974], ["O", 0.6034, 0.8145, 0.8123], ["Hf", 0.0596, 0.7453, 0.6886], ["Hf", 0.6562, 0.1576, 0.5085], ["O", 0.4331, 0.9227, 0.8787], ["O", 0.3584, 0.0147, 0.6544], ["O", 0.4499, 0.7773, 0.9562], ["Al", 0.1635, 0.8661, 0.8557], ["O", 0.457, 0.3252, 0.6427], ["Hf", 0.9963, 0.9567, 0.602], ["O", 0.4529, 0.3461, 0.7431], ["O", 0.9841, 0.6679, 0.8849], ["O", 0.1584, 0.8867, 0.605], ["O", 0.4747, 0.4571, 0.4795], ["Al", 0.0064, 0.5157, 0.8669], ["O", 0.2025, 0.0164, 0.8403], ["O", 0.6674, 0.2511, 0.7564], ["O", 0.8395, 0.7461, 0.7982], ["O", 0.9907, 0.573, 0.6812], ["O", 0.3275, 0.418, 0.9702], ["O", 0.2726, 0.2914, 0.4819], ["O", 0.2467, 0.3612, 0.8101], ["Al", 0.3368, 0.8586, 0.5005], ["O", 0.6241, 0.7569, 0.5761], ["O", 0.7425, 0.465, 0.9503], ["Al", 0.0352, 0.078, 0.8506], ["Hf", 0.3291, 0.4891, 0.8562], ["O", 0.2968, 0.1475, 0.5893], ["Al", 0.931, 0.8137, 0.9021], ["O", 0.6137, 0.6271, 0.9872], ["Al", 0.4193, 0.3636, 0.9314], ["O", 0.0855, 0.305, 0.7104], ["O", 0.9634, 0.8862, 0.7287], ["Al", 0.3999, 0.3485, 0.5104], ["O", 0.2814, 0.9746, 0.9532], ["Al", 0.7796, 0.3649, 0.7342], ["Al", 0.8391, 0.653, 0.7496], ["O", 0.4796, 0.8589, 0.698], ["Hf", 0.1422, 0.4755, 0.6796], ["O", 0.8939, 0.1039, 0.7095], ["Al", 0.1178, 0.0531, 0.5095], ["O", 0.4462, 0.9185, 0.4677], ["O", 0.103, 0.1978, 0.8864], ["O", 0.3908, 0.3772, 0.5661], ["O", 0.7431, 0.7546, 0.7189], ["O", 0.8014, 0.7937, 0.4715], ["Hf", 0.3221, 0.9794, 0.7189], ["O", 0.4274, 0.5874, 0.6164], ["O", 0.279, 0.6071, 0.807], ["Hf", 0.5423, 0.2965, 0.8042], ["O", 0.6273, 0.6294, 0.4495], ["O", 0.4221, 0.921, 0.7735], ["O", 0.8326, 0.0451, 0.625], ["Hf", 0.323, 0.9485, 0.5911], ["Al", 0.7291, 0.7485, 0.8392], ["Al", 0.357, 0.8643, 0.9241], ["O", 0.886, 0.1311, 0.875], ["O", 0.4874, 0.2145, 0.5231], ["O", 0.3331, 0.3168, 0.8857], ["Al", 0.4715, 0.7156, 0.585], ["O", 0.7024, 0.9813, 0.7388], ["O", 0.5251, 0.259, 0.9486], ["O", 0.0235, 0.9257, 0.8779], ["Hf", 0.2483, 0.2013, 0.8454], ["Al", 0.9572, 0.2579, 0.904], ["O", 0.7318, 0.9978, 0.5256], ["O", 0.1646, 0.5293, 0.8863], ["Al", 0.1229, 0.6273, 0.788]]}, "definitions": "The barrier for holes is the channel's valence edge less the insulator's, and that for electrons is the insulator's conduction edge less the channel's. By our own rule, the glass's valence edge passes over one filled level for every 20 anions, which in oxides usually puts it 0.2 to 0.7 eV under the highest, and with nitrogen can put it further. Its conduction edge passes over up to as many empty levels that are spread over fewer than ten atoms.", "notes_on_the_results": {"why_null": "The main method's barriers for holes are left null, as their mean misses the measurements on this pair by over 1 eV. So are any other method's that miss by as much, and any estimate that is made from them."}, "run_times": ["r²SCAN and HSE06 on the channel's crystal in our DFT code (8 atoms): 26 s on 16 vCPUs (Intel Xeon).", "melt, quench and vibrations of the glass with PET-MAD, 6 runs (110 atoms): 1,183 to 3,055 s each on 4 vCPUs (AMD EPYC, Intel Xeon).", "r²SCAN relaxation of the glass in our DFT code, 6 runs (110 atoms): 103 to 421 s each on 16 vCPUs (AMD EPYC, Intel Xeon).", "levels of the glass in our DFT code, once with HSE06 and twice with dielectric-dependent PBE0, 6 runs (110 atoms): 289 to 497 s each on 16 vCPUs (AMD EPYC).", "melt and quench of the insulator on the channel with PET-MAD, 10 runs (225 atoms): 495 to 1,260 s each on 16 vCPUs (AMD EPYC, Intel Xeon).", "r²SCAN relaxation of the stack in our DFT code, 10 runs (225 atoms): 121 to 373 s each on 16 vCPUs (AMD EPYC, Intel Xeon)."]}